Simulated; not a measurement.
{"formula": "Rb2NaPaSe4", "space_group": "P2/m", "property": "spin–orbit splittings at the band edges", "method": {"name": "r²SCAN with spin–orbit coupling", "program": "dft", "known_error": "In our tests on 11 semiconductors with no atom heavier than tellurium, r²SCAN's split-off energies were typically 5% under the measured ones (in Carrier and Wei, arXiv:cond-mat/0403409), while its gaps are usually too narrow, and its spin splittings have had only one test against measurement (Sakano et al., arXiv:1205.3005)."}, "notes": ["The bands, and so the gap, were made self-consistent with spin–orbit coupling, with no atom moved.", "The crystal has an inversion, which with time reversal keeps every level twofold, so no band's spins are split.", "Coordinates of k are in the reciprocal axes of the conventional cell.", "The remaining notes are on the crystal's structure and ground state.", "Few compounds of Pa have been made, so a missing competing phase is likelier than usual.", "The gap in r²SCAN+rVV10 is typically 20 to 30% too narrow, by our tests.", "With spin–orbit coupling a gap in r²SCAN+rVV10 is usually too narrow, so it needn't be nearer the real one than the gap without."], "values": {"r²SCAN_gap_without_the_coupling_eV": 1.46, "r²SCAN_gap_with_the_coupling_eV": 1.2, "valence_top_at": "near k = (0.37, 0, −0.46)", "conduction_bottom_at": "zone-boundary point k = (0.5, 0.5, 0)", "valence_spin_splitting_meV": 0, "valence_spin_splitting_coefficient_α_eV_Å": 0, "conduction_spin_splitting_meV": 0, "conduction_spin_splitting_coefficient_α_eV_Å": 0}, "structure": {"cell": {"a": 7.352, "b": 4.318, "c": 8.166, "beta": 107.24}, "sites": [["Rb", "1a", 0, 0, 0], ["Rb", "1e", 0.5, 0.5, 0], ["Na", "1f", 0, 0.5, 0.5], ["Pa", "1g", 0.5, 0, 0.5], ["Se", "2m", 0.264, 0, 0.6967], ["Se", "2n", 0.2855, 0.5, 0.3057]], "relaxed_in": "r²SCAN+rVV10", "starting_structure": "a calculated one from the Alexandria database"}, "ground_state": {"method": "r²SCAN+rVV10", "program": "dft", "energy_above_hull_meV_per_atom": 19, "magnetic_order": "none"}, "notes_on_the_results": {"notes": ["Without the coupling, the conduction edge at the zone-boundary point k = (0.5, 0.5, 0) has three levels within 224 meV. With it, the second pair of levels there lies 411 meV higher than the first, and the third 680 meV higher. The closest fit to one threefold level has a split-off energy of 517 meV. That doesn't count as a value, since they may be unrelated f levels of Pa.", "Without the coupling, the valence edge isn't a threefold level that lies clear of the other bands, so it gets no split-off energy."]}, "run_times": {"this_property": ["r²SCAN single point, 2 runs (8 atoms): 8 s (36 k-points) and 31 s (168 k-points) on 4 vCPUs (Intel Xeon).", "r²SCAN single point with band energies, 2 runs (8 atoms, 36 k-points): 7 s (bands at 27 k-points) and 10 s (bands at 101 k-points) on 4 vCPUs (AMD EPYC).", "r²SCAN+SOC single point with band energies (8 atoms, 36 k-points, with a search for the band edges over many further k-points): 13 s on 16 vCPUs (Intel Xeon).", "Together these used 7.2 vCPU-minutes."]}}